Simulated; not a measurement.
{"formula": "Li2RuO3", "space_group": "C2/m", "property": "Mössbauer parameters", "of": {"nucleus": "99Ru"}, "method": {"name": "r²SCAN", "program": "dft", "known_error": "In our tests its isomer shifts missed 11 measured ones by 0.06 mm/s on average, of a range of 1.9."}, "notes": ["The parameters are for atoms at rest. Velocities are for the γ ray of 89.4 keV. The coupling is eQVzz, for the excited level's tabulated quadrupole moment Q of +231 mb (Stone, IAEA, INDC(NDS)-0833, 2021).", "The hyperfine field rests on the calculated magnetic order, leaves out its orbital and dipolar parts, which can be as large, and isn't given as a value. In our tests on two oxides, with parallel spins, it was 0.9 and 2.9 times the measured one.", "The isomer shift is against Ru metal, from the density at the nucleus by a straight line that is fitted to the measured shifts of 11 sites. Four of those are complex ions, which we calculated in salts of our own choice. We haven't compared this nucleus's calculated couplings with measured ones.", "The gradients are those of the magnetic state, whose order, uneven filling of the orbitals or slight distortion can give a site a gradient or an asymmetry that the structure's symmetry forbids.", "The gradient at Ru depends on how its open d shell is filled, which spin–orbit coupling, left out here, can change. In our tests on four salts of Fe with nearly degenerate d orbitals, the splittings were mostly 1.6 to 3 times too large.", "The remaining notes are on the crystal's structure and ground state.", "Without a U, r²SCAN can turn an insulating oxide or halide with moments into a metal.", "r²SCAN can give a metal moments that are too large, or that the real one lacks, and can choose the wrong order."], "caution": "The crystal's structure or ground state is in some doubt; see the notes after the results.", "values": {"sites": {"Ru": {"isomer_shift_mm_per_s": -0.23, "quadrupole_coupling_mm_per_s": -0.81, "Vzz_1e21_V_per_m2": -10.5, "asymmetry": 0.63, "Vzz_axis": "towards a neighbouring O", "contact_hyperfine_field_T": null}}}, "structure": {"cell": {"a": 5.156, "b": 8.304, "c": 5.193, "beta": 110.02}, "sites": [["Li", "2a", 0, 0, 0], ["Li", "2d", 0, 0.5, 0.5], ["Li", "4g", 0, 0.3327, 0], ["Ru", "4h", 0, 0.1486, 0.5], ["O", "4i", 0.2526, 0, 0.7653], ["O", "8j", 0.2544, 0.1739, 0.2782]], "relaxed_in": "r²SCAN", "starting_structure": "a calculated one from the Materials Project"}, "ground_state": {"method": "r²SCAN", "program": "dft", "energy_above_hull_meV_per_atom": 0, "magnetic_order": "antiferromagnetic", "kind_of_order_is_decided_in_this_method": false}, "notes_on_the_results": {"notes": ["At Ru the calculation gives a contact hyperfine field of size 10.9 T.", "By Löwdin's projections, Ru's d orbitals hold 6.34 electrons, and dxy + dx²−y² − (dxz + dyz)/2 − dz² is −0.30, with z along the axis of Vzz. These counts move charge from anions to cations, so they compare only between sites with like neighbours, and to about 0.03 electron. A positive imbalance makes Vzz more positive, but uneven p orbitals, which aren't counted, often outweigh it.", "The remaining notes are on the crystal's structure and ground state.", "The magnetic order is undecided, since the lowest states are too close to rank with confidence.", "The ground state leaves out spin–orbit coupling, which is strong on Ru, and can change or remove the moments, and with them the order and any gap."]}, "run_times": {"this_property": ["r²SCAN single point with electric field gradients, 2 runs (24 atoms, spin-polarised): 40 s (500 k-points) and 78 s (1,014 k-points) on 16 vCPUs (AMD EPYC).", "r²SCAN single point (24 atoms, 500 k-points, spin-polarised): 58 s on 16 vCPUs (AMD EPYC).", "Together these used 47 vCPU-minutes."]}}